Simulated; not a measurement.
{"formula": "HoMnO3", "space_group": "P6_3cm", "property": "the elastic constants, and the bulk, shear and Young's moduli", "method": {"name": "small strains, starting from the crystal as relaxed in r²SCAN+D4", "program": "our DFT code", "run_in": "r²SCAN+D4", "as_run": ["Our DFT code strained the relaxed crystal, in r²SCAN+D4."], "in_general": "The cell is strained slightly along each independent direction, its atoms are relaxed, and the elastic constants are read from the stresses, in the ground state's own method and magnetic order. The moduli are Hill's means for a dense polycrystal at 0 K. They say how a perfect crystal gives at first, and nothing of when it yields or breaks. Our DFT code, VASP or ABINIT gives the forces and stresses, and our own scripts fit the constants to them. Outside our DFT code they also relax the atoms, and they correct VASP's stress for its cutoff.", "caveats": ["Our PAW files hold the 4f electrons of Ho in the core, as those of a trivalent ion, so its 4f moments and levels are left out unless a method treats that shell by name."]}, "notes": ["Our DFT code strained the relaxed crystal, in r²SCAN+D4."], "structure": {"cell": {"a": 6.066, "c": 11.394}, "sites": [["Ho", "2a", 0, 0, 0], ["Ho", "4b", "1/3", "2/3", 0.0466], ["Mn", "6c", 0.3337, 0, 0.2768], ["O", "2a", 0, 0, 0.3002], ["O", "4b", "1/3", "2/3", 0.2568], ["O", "6c", 0.3047, 0, 0.1135], ["O", "6c", 0.3613, 0, 0.4397]], "relaxed_in": "r²SCAN+D4", "starting_structure": "a measured one from the Crystallography Open Database"}, "values": {"bulk_modulus_in_GPa": 176, "shear_modulus_in_GPa": 80, "Young's_modulus_in_GPa": 208}, "notes_on_the_results": {"notes": ["Elastic constants in GPa (atoms relaxed under strains of about 1%, x along a and y in the plane of a and b, averaged over magnetic domains): C₁₁ = 239, C₁₂ = 120, C₁₃ = 137, C₃₃ = 351, C₄₄ = 104.", "A polycrystal, by Hill's mean: bulk modulus 176 GPa, shear modulus 79.7 GPa, Young's modulus 208 GPa, Poisson's ratio 0.30.", "A scan of these strained cells with the program dftd4 found no sharp step in D4."], "on_the_method": {"caveats": ["Its ground state is ferrimagnetic by opposed spins, unequal in size or number, on sites that are all alike in the starting structure."]}}, "run_times": {"this_calculation": ["Our DFT code, r²SCAN+D4 relaxation in a fixed cell for the elastic constants, 7 runs (30 atoms, 75 k-points, spin-polarised): from 71 s (2 steps) to 4.1 min (5 steps) on 16 vCPUs, summing to 18 min.", "dftd4, D4 dispersion coefficients under strain (30 atoms): 2 s on 4 vCPUs (AMD EPYC).", "Together these used 4.8 vCPU-hours."]}}